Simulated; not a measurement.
{"formula": "Sr3CdIrO6", "space_group": "R-3c", "property": "electric field gradients and quadrupole couplings", "method": {"name": "r²SCAN", "program": "dft", "known_error": "These runs use the DFT code's usual PAW data, as the ground state did."}, "notes": ["The gradients are for atoms at rest. Vzz is the tensor's principal value of largest size. A coupling is the size of eQVzz/h, for the isotope's tabulated quadrupole moment Q (Stone, IAEA, INDC(NDS)-0833, 2021).", "Spin–orbit coupling is left out, which can move the gradients at and beside Ir. In our tests it moved some heavy elements' by next to nothing, and Bi's in Bi₂Se₃ by over half.", "The gradient at Ir depends on how its open d shell is filled, which spin–orbit coupling, left out here, can change. In our tests on four salts of Fe with nearly degenerate d orbitals, the splittings were mostly 1.6 to 3 times too large.", "The remaining notes are on the crystal's structure and ground state.", "The magnetic orders were compared without spin–orbit coupling, which is strong on Ir, and can change which is lowest.", "r²SCAN can choose the wrong magnetic order, or give one to a crystal that really has none."], "caution": "The crystal's structure or ground state is in some doubt; see the notes after the results.", "structure": {"cell": {"a": 9.629, "c": 11.688}, "sites": [["Sr", "18e", 0.3625, 0, 0.25], ["Cd", "6a", 0, 0, 0.25], ["Ir", "6b", 0, 0, 0], ["O", "36f", 0.0215, 0.1776, 0.3946]], "relaxed_in": "r²SCAN", "starting_structure": "a calculated one from the Materials Project"}, "values": {"sites": {"Sr": {"Vzz_1e21_V_per_m2": -3.64, "asymmetry": 0.8, "isotope": "87Sr", "quadrupole_coupling_size_MHz": 26.9, "highest_NQR_line_MHz": 4.24}, "Cd": {"Vzz_1e21_V_per_m2": -10.3, "asymmetry": 0.19}, "Ir": {"Vzz_1e21_V_per_m2": -27.3, "asymmetry": 0.16, "Vzz_axis": "at 69° to its shortest bond (to O)", "isotope": "191Ir", "quadrupole_coupling_size_MHz": 539, "highest_NQR_line_MHz": 271}, "O": {"Vzz_1e21_V_per_m2": 7.37, "asymmetry": 0.77, "isotope": "17O", "quadrupole_coupling_size_MHz": 4.56, "highest_NQR_line_MHz": 1.25}}}, "ground_state": {"method": "r²SCAN", "program": "dft", "energy_above_hull_meV_per_atom": 0, "magnetic_order": "ferromagnetic", "kind_of_order_is_decided_in_this_method": false}, "notes_on_the_results": {"notes": ["By Löwdin's projections in the DFT code, Ir's d orbitals hold 7.07 electrons, and dxy + dx²−y² − (dxz + dyz)/2 − dz² is −0.41, with z along the axis of Vzz. These counts move charge from anions to cations, so they compare only between sites with like neighbours, and to about 0.03 electron. A positive imbalance makes Vzz more positive, but uneven p orbitals, which aren't counted, often outweigh it.", "The gradient at Ir is less sure than the known error says.", "The gradients are those of the magnetic state, whose order, uneven filling of the orbitals or slight distortion can give a site a gradient or an asymmetry that the structure's symmetry forbids. Where it makes a site's atoms differ, the largest is given. Vzz runs from +6.57 to +7.37 at O. An NQR line leaves out the hyperfine field of that order, which would split it.", "The remaining notes are on the crystal's structure and ground state.", "The magnetic order is undecided, since the lowest states are too close to rank with confidence.", "A distortion to a lower symmetry strains the crystal by up to 0.9% and shifts atoms by up to 0.04 Å, which is averaged out in the structure that is given.", "Without a U, the gap in r²SCAN of a compound with moments on an open d shell can be several times too narrow.", "We don't give the band gap with spin–orbit coupling, which is in doubt."]}, "run_times": {"this_property": ["r²SCAN single point with electric field gradients (22 atoms, 600 k-points, spin-polarised): 3.5 min on 16 vCPUs (Intel Xeon).", "r²SCAN single point with electric field gradients on a coarser k-mesh as a check (22 atoms, 288 k-points, spin-polarised): 1.9 min on 16 vCPUs (Intel Xeon).", "r²SCAN single point (22 atoms, 288 k-points, spin-polarised): 1.7 min on 16 vCPUs (AMD EPYC).", "Together these used 1.9 vCPU-hours."]}}